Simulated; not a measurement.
{"film": "amorphous As₂Se₃", "gas": "CH₄", "method": "Plane-wave PAW DFT in VASP 6.6.1, at Γ, in fixed periodic cells with one neutral molecule or atom of the gas. The learned potential PET-MAD-S 1.6, with D3, proposed the sites and paths, and chose the optimiser's steps. Any structure here was then relaxed on r²SCAN+rVV10's own forces, with a cutoff of 400 eV and VASP's standard PAW datasets for most non-metals. Those settings also gave the vibrations, and leave multiple bonds such as N₂'s about 1% too long. Energies are single points at those structures, with more accurate datasets and a cutoff of 600 eV, in r²SCAN+rVV10, rev-vdW-DF2, PBE0-D3(BJ) and r²SCAN. The last lacks long-range dispersion, and any of them may prefer another site or path than the first's. Spin is assumed to be absent. Energies have no zero-point or thermal term, unless they say so.", "cells": "The film is modelled by 6 periodic cells, with no surface, which were chosen from 10 for a low energy and a wide gap. First a learned NEP potential quenched them from the melt at a median of about 0.5 K/ps under 0.3 GPa, and the learned PET-MAD-S 1.6 annealed those. r²SCAN, in an earlier build of our DFT code, then aged each by keeping whichever of over 100 local disturbances lowered it, and r²SCAN+rVV10 relaxed it to zero stress. This case tried 5 of them, with their atoms relaxed again in VASP.", "check_against_measurements": "This case has no verdict of its own. r²SCAN+rVV10's medians, with zero-point energy, were compared with measurements by marks that were set beforehand. Plain, melt-quenched amorphous SiO₂ passes, against silica glass. For He, Ne, H₂, O₂, Ar and N₂ the barriers to diffusion are off by 0.11 eV (14%) on average, and the permeabilities, at 200 to 1,000 °C, by a factor of 5. With Kr too, the permeabilities' activation energies are off by 0.16 eV (19%). Ar's barriers are too high, and O₂'s and N₂'s too low. SiO₂ of ordinary density that was built by bond switching is too open: its permeabilities are about 30 times too high, and their activation energies just miss their mark of 25%. A looser set of four barriers to diffusion, whose real films may differ from these cells, is off by 44%, and misses its mark of 35%. He's in amorphous ZrSiO₄ is within 1%, and water's is too low by under 10% in SiO₂ and by about a quarter in porous SiCOH, but H₂'s in hydrogenated carbon is six times too high. Against membranes that probably have pores or defects, with no mark, the activation energies of He and H₂ in SiC:H are six to eight times too high, and in the most methylated SiCOH, He's is about 20% too high and CO₂'s a third of the measured one. So a deposited film may pass a gas far more easily than these cells do.", "known_errors": "These are of the barrier to permeation in r²SCAN+rVV10, with percentages of the values' mean size. A case's cells scatter by 0.42 eV (37%) on average, as a standard deviation, so a median of five is itself rough. In cells of 22 films, nearly all of light elements, eight k-points or single points in a second code (our DFT code) each moved it by under 0.01 eV (under 1%) on average. Relaxing at the final settings moved it by 0.02 eV (1%), mostly through one cell that fell by a fifth. In the learned potential, eight copies of the cell with one molecule lowered it by 0.04 eV (3%) on average, and by up to 0.12 eV, in the 20 that converged. A harder search from another seed gave the same value, to 0.03 eV, in 24 of 28 cells, a lower one in two, a higher one in one, and no path in one. ", "film_alone": {"atoms_in_a_cell": {"As": 42, "Se": 63}, "density_g_per_cm3": 4.41, "median_gap_at_Γ_eV": {"r²SCAN+rVV10": 1.4, "rev-vdW-DF2": 1.16, "PBE0-D3(BJ)": 2.58, "r²SCAN": 1.42}}, "definitions": "A cell's path is the lowest that was found on which the gas can go on without end, in any one direction, through the periodic film. A window is a narrow place between two voids, and a top is a maximum of the energy along a path. The barrier to permeation is the highest top's energy minus the free gas's, and is negative where the whole path lies below that. The barrier to diffusion is that top's energy minus the cell's lowest site's, for a gas that has come to equilibrium among the sites. The gas has to stay whole, with no new covalent bond, though it may bind to a metal's ion, and H₂O, NH₃, HF and H₂ to any cation. Nothing here includes pinholes, cracks, grain boundaries, pores wider than a cell or transport after a reaction, any of which can carry far more in a real film. The potential searched the windows, dropping any hop in which the gas reacts, and it alone shows that a path joins up. DFT converged those of its tops that could be the highest, and their rivals, and then relaxed to both sides of the highest. A ring is a loop of the film's bonds at that top. The gas is followed in straight lines from the top to the minima on both sides, and may cross the smallest ring well before or after the top, which counts only if that ring is still whole. A larger ring is also named if one was found around the gas at the top. A top's lowest vibration is taken for the one along the path, and is left out. The gas's vibrations are harmonic, with the film held. One whose force constant is negative or under 0.05 eV/Å² is listed as soft, and is raised to that wherever it's used. The film's strain energy is that of its atoms as they stand, with the gas taken away, minus the relaxed film's. Two of the film's atoms count as bonded up to 0.33 Å beyond their covalent radii's sum, but not a metal to a metal, Si or Ge, nor two cations that only share an edge. A bond is listed as broken or made only if their distance also changes by more than 0.5 Å.", "cells_with_a_value": 5, "doubts": ["Some of these results are doubtful; see the notes after them."], "median_barrier_to_permeation_eV": {"r²SCAN+rVV10": 1.08, "rev-vdW-DF2": 0.89, "PBE0-D3(BJ)": 0.87, "r²SCAN": 1.39}, "methods_with_dispersion_agree_on_that": {"on_the_sign": true, "spread_eV": 0.21, "as_a_percent_of_r²SCAN+rVV10's": 19}, "median_barrier_to_diffusion_eV": {"r²SCAN+rVV10": 1.13, "rev-vdW-DF2": 0.92, "PBE0-D3(BJ)": 1.08, "r²SCAN": 1.16}, "r²SCAN+rVV10's_medians_with_the_gas's_zero-point_energy_eV": {"permeation": 1.15, "diffusion": 1.18}, "rough_permeability": {"about": "By transition-state theory at each cell's highest top alone: (kT/h) × (q_top/q_gas) × exp(−E/kT) × L²/(3V) ÷ RT. E is the barrier to permeation with no zero-point energy, L the path's repeat and V the cell's volume. q_top is the partition function of the gas's vibrations there, less the lowest, and q_gas the free ideal gas's in a unit volume, both from the bottoms of their wells. Every method takes r²SCAN+rVV10's vibrations. For a dilute gas, the flux through a film is this times the difference in pressure, divided by the thickness. It leaves out other paths and tops, tunnelling, the film's own motion and any change in the film on heating. It's therefore uncertain by a power of ten at best, and by many where the barrier is high, the film is cold or the cells differ.", "median_log10_of_mol_per_m_s_Pa": {"25 °C": {"r²SCAN+rVV10": -34.0, "rev-vdW-DF2": -30.8, "PBE0-D3(BJ)": -30.5, "r²SCAN": -39.2}, "200 °C": {"r²SCAN+rVV10": -26.8, "rev-vdW-DF2": -24.8, "PBE0-D3(BJ)": -24.7, "r²SCAN": -30.1}, "400 °C": {"r²SCAN+rVV10": -23.1, "rev-vdW-DF2": -21.7, "PBE0-D3(BJ)": -21.6, "r²SCAN": -25.4}}, "r²SCAN+rVV10's_in_each_cell": {"25 °C": [-34.9, -34.0, -37.4, -30.4, -29.1], "200 °C": [-27.5, -26.8, -29.2, -24.5, -23.8], "400 °C": [-23.6, -23.1, -24.9, -21.4, -21.1]}}, "by_cell": {"cell 1": {"search": "The potential tried 93 windows and relaxed 108 hops among 121 sites, in 73,669 force calls. The path repeats after 14.0 Å. DFT was run at 6 of its 13 tops, and at 10 of rival paths.", "highest_top": {"energy_above_the_free_gas_eV": {"r²SCAN+rVV10": 1.12, "rev-vdW-DF2": 1.03, "PBE0-D3(BJ)": 1.0, "r²SCAN": 1.42}, "r²SCAN+rVV10": {"it_is": "a converged saddle", "zero-point_energy_above_the_free_gas's_eV": 0.07, "gas's_wavenumbers_per_cm": [160, 230, 260, 310, 340, 1290, 1300, 1310, 1510, 1520, 2990, 3110, 3150, 3150], "gas's_bonds_Å": [1.088, 1.089, 1.09, 1.094], "nearest_contacts_Å": "H···As 2.57, H···As 2.58, H···Se 2.70, H···Se 2.86, H···Se 2.94, H···Se 2.95", "gas's_Bader_charge": -0.04, "from_its_centre_to_the_untouched_film's_nearest_atom_Å": 2.2, "film's_largest_move_Å": "Se 1.67", "film's_strain_energy_eV": 1.03, "film's_bonds_changed": "none", "gas's_atoms_from_its_centre_Å": "C 0.00 0.00 0.00; H 0.83 -0.07 0.70; H 0.23 -0.65 -0.84; H -0.14 1.02 -0.35; H -0.91 -0.32 0.50", "film's_atoms_within_4_Å_of_that_centre": "Se -2.10 -1.00 -2.17; As 2.03 2.07 1.46; Se -0.50 -3.14 0.66; As 1.57 2.87 -0.90; Se -0.17 2.34 2.50; As -2.65 -2.76 -0.44; As -0.45 0.29 3.84; Se 1.67 -0.80 3.42; Se -1.76 3.47 -0.63; Se 2.39 -2.42 -2.03; Se 3.89 -0.53 0.68"}}, "barrier_to_diffusion_eV": {"r²SCAN+rVV10": 1.24, "rev-vdW-DF2": 1.13, "PBE0-D3(BJ)": 1.22, "r²SCAN": 1.25}, "the_step_across_that_top_in_r²SCAN+rVV10": {"gas's_move_Å": 4.1, "film's_largest_move_Å": 0.7, "smallest_ring_found_that_the_gas_passes_through": "our search found none, but can miss a large one", "top_above_the_minima_on_its_two_sides,_at_the_relaxations'_settings_eV": [0.43, 0.71]}}, "cell 2": {"search": "The potential tried 71 windows and relaxed 113 hops among 110 sites, in 71,435 force calls. The path repeats after 19.9 Å. DFT was run at 7 of its 28 tops, and at 9 of rival paths. It found a dip beside the highest, and so searched on beyond that.", "highest_top": {"energy_above_the_free_gas_eV": {"r²SCAN+rVV10": 1.08, "rev-vdW-DF2": 0.89, "PBE0-D3(BJ)": 0.87, "r²SCAN": 1.39}, "r²SCAN+rVV10": {"it_is": "a converged saddle", "zero-point_energy_above_the_free_gas's_eV": 0.07, "gas's_wavenumbers_per_cm": [170, 210, 270, 310, 400, 1270, 1300, 1320, 1500, 1530, 2990, 3110, 3140, 3170], "gas's_bonds_Å": [1.087, 1.089, 1.089, 1.093], "nearest_contacts_Å": "H···As 2.49, H···Se 2.63, H···Se 2.72, H···As 2.78, H···Se 2.79, H···Se 2.83", "gas's_Bader_charge": -0.02, "from_its_centre_to_the_untouched_film's_nearest_atom_Å": 1.76, "film's_largest_move_Å": "Se 1.54", "film's_strain_energy_eV": 0.9, "film's_bonds_changed": "none", "gas's_atoms_from_its_centre_Å": "C 0.00 0.00 0.00; H -0.18 1.01 -0.36; H -0.82 -0.67 -0.28; H 0.08 0.00 1.09; H 0.93 -0.37 -0.43", "film's_atoms_within_4_Å_of_that_centre": "As -2.00 0.13 -2.32; Se -0.88 -2.83 1.37; Se 1.39 2.44 1.68; Se 2.59 -1.20 1.65; Se 0.11 0.45 -3.29; As -1.66 1.74 2.38; Se -1.93 2.89 0.22; Se 1.62 -2.81 -1.81; As 0.98 -2.48 2.91"}}, "barrier_to_diffusion_eV": {"r²SCAN+rVV10": 1.13, "rev-vdW-DF2": 0.91, "PBE0-D3(BJ)": 1.07, "r²SCAN": 1.16}, "the_step_across_that_top_in_r²SCAN+rVV10": {"gas's_move_Å": 1.3, "film's_largest_move_Å": 0.5, "smallest_ring_found_that_the_gas_passes_through": "our search found none, but can miss a large one", "top_above_the_minima_on_its_two_sides,_at_the_relaxations'_settings_eV": [0.03, 0.12]}}, "cell 3": {"search": "The potential tried 86 windows and relaxed 105 hops among 91 sites, in 73,657 force calls. The path repeats after 14.6 Å. DFT was run at 3 of its 10 tops, and at 8 of rival paths.", "highest_top": {"energy_above_the_free_gas_eV": {"r²SCAN+rVV10": 1.24, "rev-vdW-DF2": 1.13, "PBE0-D3(BJ)": 1.11, "r²SCAN": 1.53}, "r²SCAN+rVV10": {"zero-point_energy_above_the_free_gas's_eV": 0.09, "gas's_wavenumbers_per_cm": [190, 260, 290, 330, 490, 1290, 1300, 1320, 1520, 1530, 3000, 3130, 3160, 3190], "gas's_bonds_Å": [1.083, 1.086, 1.09, 1.092], "nearest_contacts_Å": "H···As 2.60, H···As 2.63, H···Se 2.69, H···Se 2.69, H···Se 2.74, H···Se 2.77", "gas's_Bader_charge": -0.05, "from_its_centre_to_the_untouched_film's_nearest_atom_Å": 2.08, "film's_largest_move_Å": "Se 1.05", "film's_strain_energy_eV": 0.78, "film's_bonds_changed": "none", "gas's_atoms_from_its_centre_Å": "C 0.00 0.00 0.00; H -0.82 -0.13 0.70; H -0.39 0.09 -1.01; H 0.64 -0.88 0.06; H 0.55 0.91 0.23", "film's_atoms_within_4_Å_of_that_centre": "Se 2.80 0.41 -1.25; As -0.04 0.83 2.98; As -3.07 -0.48 -0.62; Se -1.49 2.35 1.72; Se -2.13 -2.46 0.41; As 3.22 -0.20 1.09; Se 0.01 -1.74 -2.95; Se 2.17 1.67 2.33; As -3.41 0.84 1.49; As 2.39 -1.74 -2.41; As -1.01 -3.40 -1.54"}}, "barrier_to_diffusion_eV": {"r²SCAN+rVV10": 1.25, "rev-vdW-DF2": 1.12, "PBE0-D3(BJ)": 1.24, "r²SCAN": 1.25}, "the_step_across_that_top_in_r²SCAN+rVV10": {"gas's_move_Å": 4.8, "film's_largest_move_Å": 1.5, "smallest_ring_found_that_the_gas_passes_through": "As₆Se₅", "top_above_the_minima_on_its_two_sides,_at_the_relaxations'_settings_eV": [0.84, 0.42]}}, "cell 4": {"search": "The potential tried 71 windows and relaxed 88 hops among 127 sites, in 61,196 force calls. The path repeats after 25.7 Å. DFT was run at 14 of its 21 tops, and at 2 of rival paths.", "highest_top": {"energy_above_the_free_gas_eV": {"r²SCAN+rVV10": 0.87, "rev-vdW-DF2": 0.68, "PBE0-D3(BJ)": 0.75, "r²SCAN": 1.17}, "r²SCAN+rVV10": {"it_is": "a converged saddle", "zero-point_energy_above_the_free_gas's_eV": 0.08, "gas's_wavenumbers_per_cm": [180, 210, 250, 310, 460, 1280, 1300, 1310, 1510, 1520, 2990, 3110, 3140, 3150], "gas's_bonds_Å": [1.088, 1.09, 1.091, 1.092], "nearest_contacts_Å": "H···As 2.55, H···As 2.66, H···As 2.80, H···Se 2.80, H···Se 2.86, H···Se 2.97", "gas's_Bader_charge": -0.05, "from_its_centre_to_the_untouched_film's_nearest_atom_Å": 2.14, "film's_largest_move_Å": "Se 1.04", "film's_strain_energy_eV": 0.59, "film's_bonds_changed": "none", "gas's_atoms_from_its_centre_Å": "C 0.00 0.00 0.00; H 0.08 -0.96 0.51; H 1.00 0.42 -0.10; H -0.61 0.69 0.58; H -0.45 -0.14 -0.98", "film's_atoms_within_4_Å_of_that_centre": "Se -2.69 -1.33 0.22; As 1.09 0.88 2.80; As 1.47 1.26 -2.46; Se 0.59 -2.22 -2.65; As 3.56 0.39 0.62; Se -3.26 -0.70 -1.92; Se -1.02 3.68 0.54; As 2.22 -2.99 -1.02"}}, "barrier_to_diffusion_eV": {"r²SCAN+rVV10": 1.13, "rev-vdW-DF2": 0.9, "PBE0-D3(BJ)": 1.08, "r²SCAN": 1.15}, "the_step_across_that_top_in_r²SCAN+rVV10": {"gas's_move_Å": 1.7, "film's_largest_move_Å": 0.6, "smallest_ring_found_that_the_gas_passes_through": "our search found none, but can miss a large one", "top_above_the_minima_on_its_two_sides,_at_the_relaxations'_settings_eV": [0.05, 0.22]}}, "cell 5": {"search": "The potential tried 73 windows and relaxed 84 hops among 77 sites, in 52,485 force calls. The path repeats after 14.7 Å. DFT was run at 3 of its 17 tops, and at 12 of rival paths.", "highest_top": {"energy_above_the_free_gas_eV": {"r²SCAN+rVV10": 0.78, "rev-vdW-DF2": 0.76, "PBE0-D3(BJ)": 0.6, "r²SCAN": 1.04}, "r²SCAN+rVV10": {"zero-point_energy_above_the_free_gas's_eV": 0.07, "gas's_wavenumbers_per_cm": [180, 200, 250, 290, 400, 1280, 1290, 1310, 1510, 1520, 2990, 3110, 3120, 3150], "gas's_bonds_Å": [1.087, 1.09, 1.092, 1.092], "nearest_contacts_Å": "H···Se 2.44, H···Se 2.64, H···As 2.72, H···Se 2.91, H···Se 2.92, H···Se 2.94", "gas's_Bader_charge": -0.03, "from_its_centre_to_the_untouched_film's_nearest_atom_Å": 2.43, "film's_largest_move_Å": "Se 0.99", "film's_strain_energy_eV": 0.62, "film's_bonds_changed": "none", "gas's_atoms_from_its_centre_Å": "C 0.00 0.00 0.00; H -0.77 0.42 0.65; H 0.68 0.79 -0.28; H -0.44 -0.40 -0.92; H 0.52 -0.79 0.54", "film's_atoms_within_4_Å_of_that_centre": "Se -1.95 -2.18 0.32; Se -2.13 1.91 -1.44; As 3.17 -0.04 0.40; Se 2.17 1.29 2.20; Se 1.61 2.80 -1.32; As -0.55 -3.52 -1.13; Se -0.32 -0.40 -3.83; As -2.56 0.09 -3.01"}}, "barrier_to_diffusion_eV": {"r²SCAN+rVV10": 0.97, "rev-vdW-DF2": 0.92, "PBE0-D3(BJ)": 0.86, "r²SCAN": 0.97}, "the_step_across_that_top_in_r²SCAN+rVV10": {"gas's_move_Å": 3.0, "film's_largest_move_Å": 1.2, "smallest_ring_found_that_the_gas_passes_through": "our search found none, but can miss a large one", "top_above_the_minima_on_its_two_sides,_at_the_relaxations'_settings_eV": [0.38, 0.19]}}}, "notes_on_the_results": {"doubts": ["In cell 1, r²SCAN+rVV10 confirmed no saddle at 1 of the path's tops, and slid well aside and below the proposal there, so the value may be too low.", "The search in cell 1 stopped at its limit, so a lower path is more likely to have been missed there.", "In cell 2, r²SCAN+rVV10 confirmed no saddle at 1 of the path's tops, and slid well aside and below the proposal there, so the value may be too low.", "The search in cell 2 stopped at its limit, so a lower path is more likely to have been missed there.", "In cell 3, r²SCAN+rVV10 confirmed no saddle at 1 of the path's tops, and slid well aside and below the proposal there, so the value may be too low.", "The search in cell 3 stopped at its limit, so a lower path is more likely to have been missed there.", "In cell 4, r²SCAN+rVV10 confirmed no saddle at 5 of the path's tops, and slid well aside and below the proposal there, so the value may be too low.", "The search in cell 4 stopped at its limit, so a lower path is more likely to have been missed there.", "The search in cell 5 stopped at its limit, so a lower path is more likely to have been missed there."]}, "run_times": ["r²SCAN+rVV10 relaxation and vibrations of the free gas, in VASP (5 atoms): 632 s on 16 vCPUs (Intel Xeon).", "single points in r²SCAN+rVV10, then rev-vdW-DF2, then r²SCAN, then PBE0-D3(BJ), in VASP, 16 runs (5 to 110 atoms): 166 to 9,664 s each on 16 vCPUs (AMD EPYC, Intel Xeon).", "r²SCAN+rVV10 relaxation of the film alone, in VASP, 15 runs (105 atoms): 411 to 2,252 s each on 16 vCPUs (AMD EPYC, Intel Xeon).", "the search for sites and paths with the learned potential PET-MAD-S 1.6, 5 runs (110 atoms): 5,167 to 11,117 s each on 16 vCPUs (AMD EPYC, Intel Xeon).", "r²SCAN+rVV10 relaxation of the gas at a site, in VASP, 20 runs (110 atoms): 304 to 1,230 s each on 16 vCPUs (AMD EPYC, Intel Xeon).", "r²SCAN+rVV10 search for the saddle at a top, in VASP, 75 runs (110 atoms): 695 to 9,774 s each on 16 vCPUs (AMD EPYC, Intel Xeon).", "r²SCAN+rVV10 relaxations from both sides of the highest top, in VASP, 6 runs (110 atoms): 1,401 to 4,568 s each on 16 vCPUs (AMD EPYC, Intel Xeon).", "single points in r²SCAN+rVV10, in VASP, 10 runs (105 atoms): 487 to 1,979 s each on 16 vCPUs (AMD EPYC, Intel Xeon).", "r²SCAN+rVV10 vibrations of the gas in the held film, in VASP, 10 runs (110 atoms): 2,217 to 5,351 s each on 16 vCPUs (AMD EPYC, Intel Xeon)."]}